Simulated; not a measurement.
{"formula": "GaS", "space_group": "P-6m2", "property": "doping limits", "method": {"name": "r²SCAN+rVV10 supercells of the charged native defects, at one k-point, corrected for their size, and set against HSE06's band edges", "program": "VASP 6.6.1, with our DFT code for the band edges and the permittivity, and pydefect 0.10.1 for the correction", "known_error": "Where two crystals' limits differed by 0.75 eV or more, the one with the lower value had reached the higher measured carrier density in 26 of 26 p-type pairs, mostly against three oxides, and 36 of 47 n-type ones, and in wide gaps the limits can be too hopeful by 0.7 eV or more."}, "notes": ["The limits are from vacancies of Ga and S; the vacancy of a whole Ga₂ group; interstitial Ga and S; the antisites Ga on S and S on Ga. Net charges are in brackets, with any spin. The elements' usual charges are no guide here, so each is taken with its electrons paired at growing charges of both signs, up to one that is too great for it, and beyond 4 only as far as its ions' full charges lead. Unpaired electrons are tried where one of those states has a level for them. A listed state needn't be the defect's stable one anywhere in the gap, and at a high charge may include carriers that the host traps beside it. A defect that rebuilds its bonds in a way that wasn't calculated may cost less, which would make a limit too hopeful. No group was calculated as an interstitial. The supercell has 56 atoms, and its images lie 9.5 Å apart. There, at one mean-value k-point, away from Γ, VASP relaxed 124 defect structures with PBEsol, and then, with r²SCAN+rVV10, each defect's best at each charge that it held. A relaxation stops, often at its first step in the second functional, once it is predicted to gain under 4 meV more in the first or 8 meV in the second, and that gain is counted. One that runs out of steps may have up to 50 meV left. The size correction (after Kumagai and Oba) uses a static permittivity of 5.4 to 9.5 by axis.", "A limit is the Fermi level at which the first of these native defects costs nothing, and says nothing of whether a dopant dissolves or is shallow.", "The remaining notes are on the crystal's structure and ground state.", "The gap in r²SCAN+rVV10 is typically 20 to 30% too narrow, by our tests."], "structure": {"cell": {"a": 3.58, "c": 15.522}, "sites": [["Ga", "2g", 0, 0, 0.0785], ["Ga", "2h", "1/3", "2/3", 0.4215], ["S", "2g", 0, 0, 0.3525], ["S", "2i", "2/3", "1/3", 0.1475]], "relaxed_in": "r²SCAN+rVV10", "starting_structure": "a calculated one from the Alexandria database"}, "values": {"host_band_gap_eV": 2.4, "p_type_limit_above_valence_band_eV": -0.1, "n_type_limit_below_conduction_band_eV": -0.28, "growth_for_these_limits": "the best for each doping"}, "ground_state": {"method": "r²SCAN+rVV10", "program": "our DFT code", "energy_above_hull_meV_per_atom": 0, "magnetic_order": "none"}, "notes_on_the_results": {"notes": ["Aligned by the mean electrostatic potential, HSE06's valence-band top lies 0.29 eV below r²SCAN+rVV10's, and its conduction-band bottom 0.20 eV above r²SCAN+rVV10's, whose gap is 1.91 eV with the supercell's settings. The chemical potentials are bounded by the crystal's competing phases, calculated in our DFT code with r²SCAN+rVV10 at 0 K. Any lower form of its own formula is ignored.", "p-type limit: −0.10 eV, counted from the valence-band top into the gap, and so inside the band. Only with the Fermi level there would interstitial Ga (3+) cost nothing. By HSE06's edges that is too near the edge to tell whether p-type doping is hindered. This is in the growth that favours p-type doping most, with chemical potentials, counted from the elements at 0 K, of −0.61 eV for Ga and −0.94 eV for S, in equilibrium with solid Ga₇S₁₀ (structure by analogy). The limit depends on how stable solid Ga₇S₁₀ really is, for which only a predicted structure was used.", "In that growth, with the Fermi level at the valence-band top, the formation energies, in the order in which the donors would pin it, are 0.29 eV for interstitial Ga (3+), 0.65 eV for interstitial Ga (2+, spin 1/2), 2.10 eV for Ga on S (3+), 2.14 eV for interstitial S (2+), 1.08 eV for interstitial Ga (+), 5.00 eV for interstitial S (4+), 2.51 eV for Ga on S (2+, spin 1/2), 2.89 eV for the S vacancy (2+), 2.44 eV for the S vacancy (+, spin 1/2), 2.85 eV for interstitial S (+, spin 1/2), 2.91 eV for Ga on S (+), 3.46 eV for the Ga vacancy (+), 3.48 eV for S on Ga (+) and 6.17 eV for the Ga₂ vacancy (+, spin 1/2). Where a defect costs more at a greater charge, by these energies it never takes that charge with the Fermi level in the gap. Interstitial Ga (3+) has 6 S at 2.56 Å and 1 Ga at 3.01 Å.", "n-type limit: −0.28 eV, counted from the conduction-band bottom into the gap, and so inside the band. Only with the Fermi level there would the Ga vacancy (3−) and Ga on S (3−) cost nothing. By HSE06's edges that is too near the edge to tell whether n-type doping is hindered. This is in the growth that favours n-type doping most, with chemical potentials, counted from the elements at 0 K, of −0.24 eV for Ga and −1.30 eV for S.", "In that growth, with the Fermi level at the conduction-band bottom, the formation energies, in the order in which the acceptors would pin it, are 0.84 eV for the Ga vacancy (3−), 0.84 eV for Ga on S (3−), 0.74 eV for the S vacancy (2−), 1.84 eV for the Ga₂ vacancy (4−), 1.63 eV for S on Ga (3−), 1.18 eV for the Ga vacancy (2−, spin 1/2), 1.27 eV for Ga on S (2−, spin 1/2), 2.34 eV for the Ga₂ vacancy (3−, spin 1/2), 2.04 eV for S on Ga (2−, spin 1/2), 1.08 eV for the S vacancy (−, spin 1/2), 1.21 eV for the Ga vacancy (−), 2.57 eV for the Ga₂ vacancy (2−), 2.63 eV for interstitial S (2−), 1.49 eV for Ga on S (−), 2.35 eV for S on Ga (−), 3.11 eV for interstitial Ga (−) and 4.01 eV for the Ga₂ vacancy (−, spin 1/2). Around the Ga vacancy (3−), its 3 nearest S (at first 2.33 Å away) move about 0.05 Å outwards, and its nearest Ga (at first 2.44 Å away) moves about 0.6 Å inwards.", "The Ga vacancy (3+), the Ga vacancy (2+), the S vacancy (4+), the S vacancy (3+), the Ga₂ vacancy (2+), interstitial S (3+), Ga on S (5+), Ga on S (4+), S on Ga (3+) and S on Ga (2+) are left out, since each doesn't hold that charge here, and takes electrons from the valence band or from distant atoms. The S vacancy (4−), the S vacancy (3−), the Ga₂ vacancy (6−), the Ga₂ vacancy (5−), interstitial Ga (3−), interstitial Ga (2−), interstitial S (4−), interstitial S (−), interstitial S (3−), S on Ga (5−) and S on Ga (4−) are left out, since each doesn't hold that charge here, and gives electrons to the conduction band or to distant atoms. Whether a defect holds a charge was tested only in PBEsol or r²SCAN, so a state that is left out might be held with the Fermi level between r²SCAN's band edge and HSE06's. Both limits lie beyond r²SCAN's own band edges, so such a state could pin the Fermi level sooner. A hole or an electron in a wide orbital that is made of a band's own states is taken to move with that band's edge from r²SCAN to HSE06. The formation energies above include that change, which is 0.57 eV for the Ga vacancy (+), 0.57 eV for the S vacancy (2+), 0.29 eV for the S vacancy (+, spin 1/2), 0.29 eV for the Ga₂ vacancy (+, spin 1/2), 0.57 eV for interstitial S (4+) and 0.40 eV for interstitial Ga (−)."]}, "run_times": {"this_property": ["Our DFT code, r²SCAN single point, 2 runs (8 atoms): 7 s (98 k-points) and 10 s (363 k-points) on 4 vCPUs (AMD EPYC).", "Our DFT code, r²SCAN single point with band energies, 2 runs (8 atoms, 98 k-points): 8 s (bands at 12 k-points) and 11 s (bands at 53 k-points) on 4 vCPUs (AMD EPYC).", "Our DFT code, HSE06 single point with band energies (8 atoms, 98 k-points, bands at 3 k-points): 39 s on 16 vCPUs (AMD EPYC).", "Our DFT code, r²SCAN single point with band energies (8 atoms, 128 k-points, bands at 4 k-points): 9 s on 4 vCPUs (Intel Xeon).", "Our DFT code, r²SCAN DFPT Γ-point phonons, permittivity and Born charges with their ground state (8 atoms, 128 k-points, further k-points of its own for the field's response): 27 s on 16 vCPUs (AMD EPYC).", "pydefect, finite-size charge corrections, 156 runs: 2 to 4 s each on 4 vCPUs, summing to 5.5 min.", "Its runs, timed or not, include those on the perfect crystal, and any on an element, but not those behind its hull of competing phases."]}}